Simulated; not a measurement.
{"formula": "Pb3Po2At2", "space_group": "C2/m", "property": "relaxed structure and formation energy", "method": {"name": "r²SCAN+rVV10", "program": "dft", "known_error": "On compounds with a large volume per atom in our tests, it missed measured formation enthalpies by 0.06 eV per atom and volumes by 1.7% on average."}, "notes": ["A learned potential took the relaxation's first steps, and DFT finished it. No distortion of lower symmetry was looked for, except any that an order of spins or orbitals brings, so the crystal may be unstable against one.", "The hull is built from a list of measured and predicted phases of these elements, in the same method. Most of those were relaxed by a learned potential and then loosely by DFT, which in a few left the potential's cell as it was.", "The density takes Po's mass number as 209.", "A label such as Pb1 counts that element's sites, in the structure's order.", "Our list of phases has no other structure of this formula, so none was compared.", "Nearly all the compounds of At and Po from which the hull is built are copies of like elements' compounds, so a missing competing phase is likelier than usual.", "Spin–orbit coupling, left out unless a result names it, is strong in At. In our r²SCAN tests it raised four astatides' formation energies by 0.2 eV per At atom, lowered KAtF₄'s by as much, and narrowed the astatides' gaps by up to 0.9 eV.", "Without spin–orbit coupling, the gap in r²SCAN+rVV10 of a compound of Pb, Bi or Po can be far wider than the real one, as it is in PbTe and Bi₂Te₃.", "With spin–orbit coupling a gap in r²SCAN+rVV10 is usually too narrow, so it needn't be nearer the real one than the gap without."], "caution": "Some of these results are doubtful; see the notes after them.", "structure": {"cell": {"a": 15.355, "b": 4.652, "c": 8.005, "beta": 98.96}, "sites": [["Pb", "2a", 0, 0, 0], ["Pb", "4i", 0.2613, 0, 0.7824], ["Po", "4i", 0.378, 0, 0.1437], ["At", "4i", 0.1159, 0, 0.3831]], "relaxed_in": "r²SCAN+rVV10", "before_relaxation": {"source": "a guess, made by putting other elements into another crystal's structure, with its cell estimated from like compounds, by learned potentials and a fit to DFT's volumes", "space_group": "C2/m", "cell": {"a": 15.675, "b": 4.686, "c": 8.258, "beta": 99.74}, "sites": [["Pb", "2a", 0, 0, 0], ["Pb", "4i", 0.2584, 0, 0.7781], ["Po", "4i", 0.3737, 0, 0.1292], ["At", "4i", 0.1155, 0, 0.3754]]}}, "values": {"formation_energy_eV_per_atom": -0.412, "energy_above_hull_meV_per_atom": 23, "band_gap_eV": 0.9, "gap_is_direct": false, "least_direct_gap_eV": 0.99, "density_g_per_cm3": 8.58, "volume_Å3_per_atom": 40.35, "magnetic_order": "none", "formation_energy_with_spin_orbit_eV_per_atom": -0.283, "band_gap_with_spin_orbit_eV": 0.0, "states_at_fermi_level_with_spin_orbit_per_eV_per_atom": 0.002, "dimensions_of_bonding": 3, "is_polar": false, "nearest_neighbours_Å": {"Pb–Po": 3.16, "Pb–At": 3.3}, "neighbours": {"Pb1": "2 At at 3.30 Å and 4 Po at 3.30 Å", "Pb2": "3 Po (1 at 3.16 and 2 at 3.28 Å) and 3 At (2 at 3.39 and 1 at 3.60 Å)", "Po": "5 Pb (1 at 3.16, 2 at 3.28 and 2 at 3.30 Å)", "At": "4 Pb (1 at 3.30, 2 at 3.39 and 1 at 3.60 Å)"}, "lowest_mixture_of_other_formulas": [{"formula": "PbPo", "space_group": "Fm-3m", "share_of_atoms": 0.571, "formation_energy_eV_per_atom": -0.334}, {"formula": "PbAt2", "space_group": "P6_3mc", "share_of_atoms": 0.429, "formation_energy_eV_per_atom": -0.57, "structure_is_by_analogy": true}], "energy_above_that_mixture_meV_per_atom": 23}, "notes_on_the_results": {"notes": ["The values with spin–orbit coupling rest on a further run, with no atom moved. All the others leave it out. In our tests on four compounds of Pb, formation energies lay 0.12 eV per atom below measured enthalpies on average without the coupling, and 0.03 below with it. The states at the Fermi level that it has with the coupling are averaged over about 0.1 eV, and the mesh of k-points doesn't resolve so few.", "The formation energy is relative to fcc Pb, simple cubic Po and solid At₂ (a calculated form, as the solid has never been made).", "The relaxed crystal is itself among the listed phases, one built by analogy with a form of Pb₃Te₂I₂.", "Polonium and astatine have no stable isotopes, so this crystal is radioactive.", "No moments survive from a start with parallel spins.", "The band gap is indirect, from the zone-boundary point k = (1, 0, −0.5) to a point near k = (0.83, 0, 0.2). At their nearest, the two edges' k-points lie 0.26 Å⁻¹ apart. The least direct gap lies at a point near k = (0.85, 0, 0.24). Here k is in the reciprocal axes of the conventional cell.", "With spin–orbit coupling it has no gap, as the valence and conduction bands overlap by at least 0.03 eV."]}, "run_times": {"relaxation_and_ground_state": ["The learned potential PET-MAD, first guess at the structure, which DFT may not use (7 atoms): 13 s on 4 vCPUs (AMD EPYC).", "r²SCAN+rVV10 single point, 2 runs (7 atoms): 41 s (48 k-points) and 65 s (36 k-points, spin-polarised) on 4 vCPUs (Intel Xeon).", "r²SCAN+rVV10 relaxation (7 atoms, 36 k-points, 22 steps): 10 min on 4 vCPUs (Intel Xeon).", "r²SCAN+rVV10 relaxation (7 atoms, 128 k-points, 16 steps): 3.9 min on 16 vCPUs (Intel Xeon).", "r²SCAN+rVV10 single point with band energies (7 atoms, 80 k-points, bands at 142 k-points): 20 s on 16 vCPUs (Intel Xeon).", "r²SCAN+rVV10 single point with band energies, 3 runs (7 atoms, 80 k-points): from 55 s (bands at 28 k-points) to 58 s (bands at 11 k-points) on 4 vCPUs (Intel Xeon), summing to 2.9 min.", "r²SCAN+rVV10+SOC single point with band energies (7 atoms, 48 k-points, bands at 13 k-points): 79 s on 16 vCPUs (Intel Xeon).", "r²SCAN+rVV10+SOC single point with density of states (7 atoms, 80 k-points, 640-point k-mesh for the density of states): 3.3 min on 16 vCPUs (Intel Xeon).", "Together these used 3.4 vCPU-hours."]}}